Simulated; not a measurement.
{"formula": "Zr3RuIr2Ga3", "space_group": "P-62m", "property": "Mössbauer parameters", "of": {"nucleus": "193Ir"}, "method": {"name": "r²SCAN", "program": "dft", "known_error": "These runs use's own PAW data, which differ from the ground state's."}, "notes": ["Spin–orbit coupling is left out, which can move the gradients at and beside Ir. In our tests it moved some heavy elements' by next to nothing, and Bi's in Bi₂Se₃ by over half."], "structure": {"cell": {"a": 7.359, "c": 3.242}, "sites": [["Zr", "3f", 0.3873, 0, 0], ["Ru", "1a", 0, 0, 0], ["Ir", "2d", "1/3", "2/3", 0.5], ["Ga", "3g", 0.7239, 0, 0.5]], "relaxed_in": "r²SCAN", "starting_structure": "a calculated one from the Open Quantum Materials Database"}, "values": {"sites": {"Ir": {"isomer_shift_mm_per_s": 1.34, "quadrupole_splitting_mm_per_s": 5.68, "Vzz_1e21_V_per_m2": 36.8, "asymmetry": 0, "Vzz_axis": "along c"}}}, "ground_state": {"method": "r²SCAN", "program": "dft", "energy_above_hull_meV_per_atom": 0, "magnetic_order": "none"}, "notes_on_the_results": {"notes": ["The parameters are for atoms at rest. Velocities are for the γ ray of 73 keV. The splitting has the sign of eQVzz, for the ground level's tabulated quadrupole moment Q of +751 mb (Stone, IAEA, INDC(NDS)-0833, 2021).", "By Löwdin's projections in the DFT code, Ir's d orbitals hold 7.99 electrons, and dxy + dx²−y² − (dxz + dyz)/2 − dz² is +0.07, with z along the axis of Vzz. These counts move charge from anions to cations, so they compare only between sites with like neighbours, and to about 0.03 electron. A positive imbalance makes Vzz more positive, but uneven p orbitals, which aren't counted, often outweigh it.", "The isomer shift is against Ir metal, from the density at the nucleus by a straight line that is fitted to the measured shifts of 7 sites. So few sites make the known error itself unsure, and five of them are complex ions, which we calculated in salts of our own choice."]}, "run_times": {"this_property": ["r²SCAN single point with electric field gradients (9 atoms, 3,025 k-points): 2.0 min on 4 vCPUs (Intel Xeon).", "r²SCAN single point with electric field gradients on a coarser k-mesh as a check (9 atoms, 1,620 k-points): 90 s on 4 vCPUs (Intel Xeon).", "r²SCAN single point (9 atoms, 735 k-points): 24 s on 4 vCPUs (AMD EPYC).", "Together these used 15 vCPU-minutes."]}}